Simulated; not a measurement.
{"formula": "Ba3Fe3NbSi2O14", "space_group": "P321", "property": "electronic permittivity and Born charges", "method": {"name": "HSE06 perturbation theory, with the ions held, on the structure from r²SCAN+U (U = 2.5 eV on Fe), in its magnetic order and averaged over that order's domains", "program": "dft", "known_error": "In our tests of HSE06 on 15 magnetic insulators, beside four in which it gave no value or didn't finish, the electronic permittivity was typically 6% from the measured one, and no crystal's mean error was much over 10%, except in two compounds of Eu, whose values were 20 and 51% too high."}, "notes": ["The indices and the reflectance, at normal incidence, hold well below the gap and above the vibrations, and the polarisability is by Clausius and Mossotti's relation. A single permittivity is a mean over directions, and the single index and the reflectance follow from the mean electronic permittivity. The principal indices are listed lowest first, and the birefringence is their spread.", "Tensors have x along a and y in the plane of a and b, and a Born tensor is that of the atom at its site's listed position, with a row for each direction of the field. An element's sites are numbered in the structure's order.", "The structure's stability wasn't tested in HSE06.", "The remaining notes are on the crystal's structure and ground state.", "In our tests on oxides, the gap in r²SCAN with a U missed measured ones by 0.5 eV on average, and was about as often too wide as too narrow.", "r²SCAN+U can choose the wrong magnetic order, or give one to a crystal that really has none."], "caution": "The crystal's structure or ground state is in some doubt; see the notes after the results.", "structure": {"cell": {"a": 8.577, "c": 5.249}, "sites": [["Ba", "3e", 0.4317, 0, 0], ["Fe", "3f", 0.7478, 0, 0.5], ["Nb", "1a", 0, 0, 0], ["Si", "2d", "1/3", "2/3", 0.5234], ["O", "2d", "1/3", "2/3", 0.2191], ["O", "6g", 0.1006, 0.2158, 0.224], ["O", "6g", 0.1769, 0.7016, 0.6476]], "relaxed_in": "r²SCAN+U (U = 2.5 eV on Fe)", "starting_structure": "a calculated one from the Materials Project"}, "values": {"electronic_permittivity": 3.61, "refractive_index": 1.9, "principal_refractive_indices": [1.868, 1.868, 1.959], "birefringence": 0.091, "reflectance_below_the_gap": 0.096, "electronic_polarisability_Å3_per_formula_unit": 37.1, "electronic_permittivity_tensor": [[3.49, 0, 0], [0, 3.49, 0], [0, 0, 3.84]], "born_charges_e": [{"site": "Ba", "mean": 2.76, "tensor": [[3.11, 0, 0], [0, 2.6, -0.03], [0, 0.1, 2.57]]}, {"site": "Fe", "mean": 3.24, "tensor": [[3.3, 0, 0], [0, 2.71, -0.24], [0, 0.67, 3.71]]}, {"site": "Nb", "mean": 6.82, "tensor": [[5.76, 0, 0], [0, 5.76, 0], [0, 0, 8.93]]}, {"site": "Si", "mean": 3.47, "tensor": [[3.74, 0.1, 0], [-0.1, 3.74, 0], [0, 0, 2.92]]}, {"site": "O1", "mean": -1.97, "tensor": [[-1.85, 0.01, 0], [-0.01, -1.85, 0], [0, 0, -2.2]]}, {"site": "O2", "mean": -2.49, "tensor": [[-1.65, -0.1, -0.68], [-0.03, -2.56, -0.99], [-0.81, -1.26, -3.27]]}, {"site": "O3", "mean": -2.14, "tensor": [[-3.2, 0.36, -0.04], [0.51, -1.63, 0.15], [0.02, 0.11, -1.6]]}]}, "ground_state": {"method": "r²SCAN+U", "program": "dft", "energy_above_hull_meV_per_atom": 3, "magnetic_order": "ferrimagnetic", "kind_of_order_is_decided_in_this_method": false}, "notes_on_the_results": {"notes": ["The remaining notes are on the crystal's structure and ground state.", "The magnetic order is undecided, since most of the net moment is that of Fe spins, alone or in chains or layers, on which the other spins' couplings largely cancel, and no order was obtained that differs only in that these alternate.", "A non-collinear magnetic order, of which none was calculated, is likely to be lower."]}, "run_times": {"this_property": ["HSE06 single point (23 atoms, 9 k-points, spin-polarised): 29 s on 16 vCPUs (AMD EPYC).", "HSE06 DFPT permittivity and Born charges with their ground state (23 atoms, 9 k-points, spin-polarised): 6.1 min on 32 vCPUs (AMD EPYC).", "Together these used 3.4 vCPU-hours."]}}